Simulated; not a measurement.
{"formula": "LiMnF4·H2O", "space_group": "Pnma", "property": "electric field gradients and quadrupole couplings", "method": {"name": "r²SCAN+U (U = 1.7 eV on Mn)", "program": "dft", "known_error": "In our tests on 74 crystals, none a known magnet or with a U, 83 quadrupole couplings lay typically 10% from the measured ones, but small ones can be far off, and in four salts with nearly degenerate d orbitals Fe's Mössbauer splittings were mostly 1.6 to 3 times too large."}, "notes": ["The gradients are for atoms at rest. Vzz is the tensor's principal value of largest size. A coupling is the size of eQVzz/h, for the isotope's tabulated quadrupole moment Q (Stone, IAEA, INDC(NDS)-0833, 2021). A site's number counts its element's sites in the structure's order.", "The gradients are those of the magnetic state, whose order, uneven filling of the orbitals or slight distortion can give a site a gradient or an asymmetry that the structure's symmetry forbids. Where it makes a site's atoms differ, the largest is given. An NQR line leaves out the hyperfine field of that order, which would split it.", "Our tests had no ²H. Where water or a CH₃, NH₃ or NH₄ group turns, a measured coupling is an average, and can be far smaller.", "The remaining notes are on the crystal's structure and ground state.", "In our tests on five chlorides and bromides, the gap in r²SCAN with a U was up to 1.5 eV too narrow. We have tested no fluoride, whose gap may be several eV too narrow.", "r²SCAN+U can choose the wrong magnetic order, or give one to a crystal that really has none."], "caution": "Some of these results are doubtful; see the notes after them.", "values": {"sites": {"Li": {"Vzz_1e21_V_per_m2": -0.087, "asymmetry": 0.12, "isotope": "7Li", "quadrupole_coupling_size_MHz": 0.084, "highest_NQR_line_MHz": 0.042}, "Mn": {"Vzz_1e21_V_per_m2": -3.38, "asymmetry": 0.21, "Vzz_axis": "at 89° to its shortest bond (to F)", "isotope": "55Mn", "quadrupole_coupling_size_MHz": 27.0, "highest_NQR_line_MHz": 8.02}, "O": {"Vzz_1e21_V_per_m2": -14.3, "asymmetry": 0.81, "isotope": "17O", "quadrupole_coupling_size_MHz": 8.87, "highest_NQR_line_MHz": 2.42}, "H": {"Vzz_1e21_V_per_m2": 3.97, "asymmetry": 0.11, "isotope": "2H", "quadrupole_coupling_size_MHz": 0.274, "highest_NQR_line_MHz": 0.213}, "F1": {"Vzz_1e21_V_per_m2": 10.7, "asymmetry": 0.2}, "F2": {"Vzz_1e21_V_per_m2": 11.2, "asymmetry": 0.24}}}, "structure": {"cell": {"a": 5.321, "b": 12.256, "c": 5.422}, "sites": [["Li", "4c", 0.2084, 0.25, 0.2694], ["Mn", "4a", 0, 0, 0], ["O", "4c", 0.4503, 0.25, 0.9565], ["H", "8d", 0.1029, 0.6864, 0.3642], ["F", "8d", 0.0364, 0.6407, 0.8885], ["F", "8d", 0.2198, 0.544, 0.3163]], "relaxed_in": "r²SCAN+U (U = 1.7 eV on Mn)", "starting_structure": "a calculated one from the Materials Project"}, "ground_state": {"method": "r²SCAN+U", "program": "dft", "energy_above_hull_meV_per_atom": 0, "magnetic_order": "ferromagnetic", "kind_of_order_is_decided_in_this_method": false}, "notes_on_the_results": {"notes": ["By Löwdin's projections, Mn's d orbitals hold 4.86 electrons, and dxy + dx²−y² − (dxz + dyz)/2 − dz² is −0.47, with z along the axis of Vzz. These counts move charge from anions to cations, so they compare only between sites with like neighbours, and to about 0.03 electron. A positive imbalance makes Vzz more positive, but uneven p orbitals, which aren't counted, often outweigh it.", "Where the asymmetry is near 1, Vzz's sign and axis say little.", "The remaining notes are on the crystal's structure and ground state.", "The magnetic order is undecided, since the lowest states are too close to rank with confidence.", "The gap depends on the order: in r²SCAN+U and on the same k-points, another state, with opposed spins and no net moment, has a gap that is 0.06 eV wider.", "The electrons with a U may settle in several states, and this is the lowest that a search found in this cell."]}, "run_times": {"this_property": ["r²SCAN+U single point with electric field gradients (36 atoms, 100 k-points, spin-polarised): 31 s on 16 vCPUs (AMD EPYC).", "r²SCAN+U single point (36 atoms, 100 k-points, spin-polarised): 55 s on 16 vCPUs (AMD EPYC).", "Together these used 23 vCPU-minutes."]}}